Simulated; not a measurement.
{"material": "amorphous SiO₂/largely crystalline HfO₂ with an oxide layer of 75% Be and 25% Ta", "family": "dipole layers between amorphous silica and largely crystalline hafnia", "design": {"dopant": "Be", "codopant": "Ta", "share": 25}, "added_cations_1e14_per_cm2": {"Be": 5.44, "Ta": 1.81}, "method": "Learned potentials made this structure. NEP89 quenched the two films, and PET-MAD relaxed them, and then, with every mass set to 25 u, melted the middle of the stack at 5000 K, held it at 3200 K for 4.5 ps, cooled it to 1400 K in 9 ps and then to 100 K, and relaxed it. r²SCAN at 500 eV (PAW, Γ point, dipole correction) then relaxed it for up to 12 steps, towards 0.12 eV/Å. Atoms tagged 0 stayed where the potentials put them, and those tagged 2 moved as one body. The undoped stacks' and crystalline oxides' values were calculated beforehand in the DFT code, with the same PAW files. A threshold shift is the vacuum step of a blank, which is the same stack with a layer of HfO₂, less this stack's.", "check_against_measurements": "This method missed its check: for six elements, differences between mean shifts were 0.32 V off, where 0.25 was allowed and predicting no change gives 0.44. That supports a large change's direction, and not its size. The other quantities are unchecked. No measured shift was compared for Be.", "limits": "There is no silicon channel, gate metal or fixed charge, and the layer was put at the interface by hand. The potentials have no explicit long-range electrostatics. PET-MAD's energies favour large dipoles more than r²SCAN's do, so it probably exaggerates differences between layers. The slab's free faces can set its gap. The melt's height is fixed by an assumed volume for each oxide, which the added thickness mostly repeats.", "note": "This is one small glass. Its step scatters from glass to glass by 0.6 to 1.2 V, depending on the layer, so only the mean of many is a prediction. A state's shares are as the DFT code divides it among the atoms, and another division would give other shares.", "zero_of_the_shifts": "The blank only adds HfO₂ to HfO₂, which should shift nothing, yet its vacuum step lies 0.26 ± 0.05 V from that of the stack with no layer, for an unknown cause. So the zero of these shifts is unsure by about that much, and those from the blank were mostly more negative than the measured ones.", "threshold_shift_of_all_cells_V": {"mean": 0.172, "standard_error": 0.075, "cells": 128, "mean_from_the_stack_with_no_layer": 0.437}, "r2SCAN": {"vacuum_step_hafnia_less_silica_eV": -1.291, "slab_gap_eV": 3.972, "highest_filled_state_shares": {"Si": 0.0, "O": 0.94, "Hf": 0.04, "Ta": 0.02, "Be": 0.0}, "lowest_empty_state_shares": {"Si": 0.0, "O": 0.39, "Hf": 0.6, "Ta": 0.01, "Be": 0.0}, "threshold_shift_V": 0.051, "largest_force_left_eV_per_angstrom": 0.056, "dopants": {"Be": {"effective_coordination_number": 3.15, "oxygen_bond_angstrom": 1.57, "share_of_its_oxygens_on_Si": 0.5, "share_of_its_oxygens_on_Hf": 0.56}, "Ta": {"effective_coordination_number": 5.1, "oxygen_bond_angstrom": 1.96, "share_of_its_oxygens_on_Si": 0.17, "share_of_its_oxygens_on_Hf": 0.75}}, "Si_O_Si_bridges": 42, "oxygens_on_one_Si": 12, "O_O_bonds": 0}, "structure_from_the_learned_potentials": {"cell_angstrom": [10.5, 10.5, 28.0], "elements": "Si Si O O O O Si Si O Si Si Si O O Si O O O O O Si Si Si O Si Si O O Si Si O Si O O O O O Si Si O O O O O O O O O O O Si O Si O O O Si O O O Si O O O O O O O O Si Si O O O O O Hf Hf Hf O O O Hf O O O O O Hf O Hf O Hf O O O O Hf O O Hf O Hf Hf Hf O O Hf Hf O Hf O O O O O Hf O O O O O Hf Hf Hf O Hf O Hf O O O O O O Hf O O O O O Hf O Hf Ta Be O Be O O O O Be O Ta Be O O Be Be O O O", "tags": "1110111010001000001010101001111100010000111001100100101001011110011001011121111112121222212121211222122211121122221211122121211222111122222211211111111111111111111", "positions_angstrom": [[9.058, 1.96, 14.041], [8.156, 1.037, 9.166], [1.806, 5.655, 9.474], [2.651, 1.291, 7.187], [8.782, 8.289, 15.006], [10.062, 3.432, 10.509], [4.391, 6.867, 11.148], [8.625, 1.405, 6.078], [4.317, 5.79, 9.924], [2.862, 2.906, 7.118], [1.826, 6.92, 8.47], [10.411, 3.842, 6.028], [3.707, 7.053, 14.852], [6.499, 3.457, 7.351], [7.624, 4.631, 7.395], [4.256, 3.054, 6.196], [7.015, 5.874, 6.571], [8.949, 10.359, 5.655], [7.492, 8.091, 10.166], [7.37, 8.236, 5.529], [10.261, 1.908, 10.937], [3.783, 0.12, 7.225], [3.092, 4.721, 9.756], [3.461, 9.398, 6.194], [7.169, 7.863, 11.735], [7.291, 8.768, 8.736], [8.755, 1.414, 7.721], [5.851, 6.884, 11.88], [8.032, 5.407, 12.875], [7.167, 3.895, 10.11], [1.317, 1.527, 10.936], [0.028, 2.062, 16.704], [2.096, 7.242, 5.324], [6.136, 8.044, 7.846], [7.091, 1.838, 5.592], [9.505, 4.727, 13.17], [9.135, 4.276, 6.941], [0.604, 6.722, 5.812], [6.324, 7.329, 6.382], [3.176, 3.6, 8.576], [2.112, 0.617, 13.3], [9.642, 2.211, 12.5], [7.536, 2.361, 9.809], [7.843, 4.937, 8.959], [9.776, 2.42, 5.446], [8.346, 6.877, 12.287], [1.803, 8.288, 9.373], [1.421, 3.504, 6.611], [3.222, 7.095, 7.647], [7.799, 4.359, 11.585], [3.409, 7.758, 6.169], [8.639, 8.682, 7.776], [4.499, 3.184, 11.559], [4.869, 7.239, 5.66], [4.409, 8.278, 10.358], [10.0, 7.893, 5.547], [8.78, 8.806, 6.128], [2.697, 9.866, 11.287], [7.026, 10.352, 8.984], [5.584, 3.654, 10.419], [2.547, 0.945, 11.778], [5.12, 3.488, 12.98], [3.1, 3.949, 11.178], [5.224, 0.85, 7.0], [3.758, 9.966, 8.686], [7.138, 5.512, 14.196], [3.977, 1.625, 11.494], [0.204, 5.249, 5.191], [0.657, 6.54, 7.429], [3.132, 9.102, 9.879], [5.748, 2.313, 6.479], [9.419, 0.737, 10.176], [1.245, 6.124, 19.08], [0.913, 9.712, 15.829], [7.972, 2.446, 22.804], [3.904, 2.14, 18.559], [0.309, 7.867, 15.006], [5.676, 3.942, 18.558], [9.015, 7.769, 19.016], [3.642, 10.151, 17.053], [3.709, 9.46, 14.129], [2.722, 5.95, 22.797], [1.882, 7.834, 18.354], [10.414, 2.449, 22.746], [3.739, 7.382, 17.857], [7.974, 5.944, 22.798], [2.716, 9.45, 22.801], [10.368, 7.701, 20.79], [9.119, 7.698, 22.376], [9.671, 5.88, 15.669], [6.532, 9.446, 21.276], [8.304, 9.604, 19.307], [9.12, 0.695, 22.378], [7.516, 7.773, 17.564], [7.645, 4.192, 20.987], [3.158, 6.79, 12.139], [1.517, 7.021, 16.531], [3.866, 0.697, 22.376], [5.118, 0.696, 20.792], [7.647, 0.693, 20.99], [0.164, 5.256, 17.411], [5.119, 7.695, 20.789], [3.866, 7.698, 22.373], [3.868, 4.198, 22.378], [7.513, 0.492, 18.241], [5.74, 9.652, 18.885], [1.637, 1.722, 16.698], [1.282, 5.95, 21.27], [7.405, 6.9, 15.656], [1.013, 6.166, 13.976], [6.532, 5.944, 21.275], [7.646, 7.697, 20.988], [5.118, 4.196, 20.793], [10.37, 0.697, 20.79], [2.175, 9.603, 19.246], [10.415, 5.95, 22.743], [3.895, 0.205, 18.924], [9.135, 5.905, 18.468], [10.215, 3.343, 17.611], [2.396, 7.701, 20.982], [2.397, 0.7, 20.985], [6.718, 2.222, 19.132], [6.531, 2.443, 21.276], [2.742, 0.22, 15.388], [1.28, 9.45, 21.271], [6.056, 0.827, 14.163], [5.676, 7.519, 18.362], [10.41, 9.45, 22.746], [1.283, 2.449, 21.273], [2.721, 2.45, 22.802], [9.691, 0.775, 17.345], [1.405, 8.43, 13.394], [5.929, 3.195, 16.76], [1.943, 4.563, 16.507], [5.157, 9.446, 22.744], [9.119, 4.194, 22.374], [5.163, 2.446, 22.75], [5.165, 5.95, 22.749], [7.968, 9.446, 22.809], [2.397, 4.199, 20.987], [6.345, 5.832, 19.193], [5.75, 2.814, 14.731], [10.369, 4.195, 20.788], [3.278, 3.051, 16.811], [7.209, 9.961, 14.474], [10.471, 9.937, 17.052], [6.102, 8.31, 14.928], [4.564, 8.27, 14.569], [10.19, 2.379, 15.137], [7.125, 9.189, 12.63], [4.187, 4.393, 15.374], [10.434, 8.618, 17.912], [10.338, 5.318, 14.321], [3.947, 4.681, 17.993], [3.563, 5.911, 16.273], [2.496, 9.466, 13.064], [7.739, 2.815, 14.31], [3.912, 1.854, 15.316], [2.017, 6.97, 13.108], [9.446, 3.796, 11.868], [7.199, 10.452, 16.417], [8.86, 0.366, 14.135], [5.624, 6.336, 16.649]]}, "structure_after_r2SCAN": {"cell_angstrom": [10.5, 10.5, 28.0], "elements": "Si Si O O O O Si Si O Si Si Si O O Si O O O O O Si Si Si O Si Si O O Si Si O Si O O O O O Si Si O O O O O O O O O O O Si O Si O O O Si O O O Si O O O O O O O O Si Si O O O O O Hf Hf Hf O O O Hf O O O O O Hf O Hf O Hf O O O O Hf O O Hf O Hf Hf Hf O O Hf Hf O Hf O O O O O Hf O O O O O Hf Hf Hf O Hf O Hf O O O O O O Hf O O O O O Hf O Hf Ta Be O Be O O O O Be O Ta Be O O Be Be O O O", "tags": "1110111010001000001010101001111100010000111001100100101001011110011001011121111112121222212121211222122211121122221211122121211222111122222211211111111111111111111", "positions_angstrom": [[9.348, 1.738, 13.953], [8.206, 0.985, 9.161], [1.861, 5.658, 9.49], [2.651, 1.291, 7.187], [9.126, 8.063, 14.899], [10.272, 3.252, 10.397], [4.575, 6.778, 11.004], [8.625, 1.405, 6.078], [4.426, 5.709, 9.788], [2.862, 2.906, 7.118], [1.826, 6.92, 8.47], [10.411, 3.842, 6.028], [4.102, 6.784, 14.754], [6.499, 3.457, 7.351], [7.624, 4.631, 7.395], [4.256, 3.054, 6.196], [7.015, 5.874, 6.571], [8.949, 10.359, 5.655], [7.619, 8.025, 10.096], [7.37, 8.236, 5.529], [10.425, 1.728, 10.841], [3.783, 0.12, 7.225], [3.143, 4.706, 9.753], [3.461, 9.398, 6.194], [7.352, 7.716, 11.648], [7.291, 8.768, 8.736], [8.755, 1.414, 7.721], [6.022, 6.758, 11.751], [8.293, 5.262, 12.763], [7.248, 3.84, 10.085], [1.456, 1.267, 10.874], [0.386, 1.789, 16.594], [2.096, 7.242, 5.324], [6.136, 8.044, 7.846], [7.091, 1.838, 5.592], [9.777, 4.601, 13.019], [9.135, 4.276, 6.941], [0.604, 6.722, 5.812], [6.324, 7.329, 6.382], [3.176, 3.6, 8.576], [2.382, 0.46, 13.279], [9.87, 2.059, 12.409], [7.63, 2.311, 9.821], [7.843, 4.937, 8.959], [9.776, 2.42, 5.446], [8.544, 6.726, 12.144], [1.848, 8.27, 9.395], [1.421, 3.504, 6.611], [3.222, 7.095, 7.647], [7.989, 4.209, 11.522], [3.409, 7.758, 6.169], [8.639, 8.682, 7.776], [4.61, 3.11, 11.504], [4.869, 7.239, 5.66], [4.563, 8.183, 10.202], [10.0, 7.893, 5.547], [8.78, 8.806, 6.128], [2.933, 9.717, 11.298], [7.026, 10.352, 8.984], [5.672, 3.627, 10.371], [2.719, 0.801, 11.741], [5.322, 3.29, 12.901], [3.219, 3.923, 11.176], [5.224, 0.85, 7.0], [3.758, 9.966, 8.686], [7.422, 5.323, 14.093], [4.083, 1.56, 11.371], [0.204, 5.249, 5.191], [0.657, 6.54, 7.429], [3.242, 9.004, 9.842], [5.748, 2.313, 6.479], [9.497, 0.608, 10.102], [1.706, 5.787, 18.951], [1.29, 9.458, 15.767], [8.506, 2.117, 22.677], [4.323, 1.854, 18.469], [0.644, 7.646, 14.935], [6.091, 3.64, 18.45], [9.431, 7.466, 18.928], [4.033, 9.903, 16.932], [4.014, 9.207, 14.003], [3.256, 5.622, 22.67], [2.276, 7.525, 18.24], [10.947, 2.12, 22.62], [4.133, 7.1, 17.768], [8.508, 5.616, 22.672], [3.249, 9.121, 22.674], [10.901, 7.372, 20.663], [9.652, 7.369, 22.249], [10.014, 5.633, 15.578], [7.065, 9.117, 21.149], [8.637, 9.265, 19.198], [9.653, 0.366, 22.252], [7.933, 7.444, 17.479], [8.178, 3.864, 20.86], [3.355, 6.699, 12.0], [1.898, 6.754, 16.418], [4.399, 0.368, 22.25], [5.651, 0.367, 20.665], [8.181, 0.364, 20.864], [0.545, 4.968, 17.299], [5.652, 7.366, 20.663], [4.399, 7.37, 22.247], [4.402, 3.869, 22.251], [7.952, 0.215, 18.122], [6.114, 9.325, 18.719], [1.995, 1.471, 16.609], [1.816, 5.622, 21.144], [7.754, 6.684, 15.558], [1.314, 5.961, 13.85], [7.066, 5.616, 21.148], [8.18, 7.368, 20.862], [5.651, 3.867, 20.666], [10.903, 0.368, 20.664], [2.604, 9.288, 19.12], [10.948, 5.621, 22.617], [4.327, -0.094, 18.798], [9.572, 5.602, 18.42], [10.557, 3.07, 17.49], [2.929, 7.372, 20.855], [2.931, 0.371, 20.858], [7.178, 1.916, 19.006], [7.065, 2.114, 21.15], [3.1, -0.022, 15.291], [1.813, 9.121, 21.144], [6.352, 0.62, 14.075], [6.076, 7.213, 18.272], [10.944, 9.121, 22.619], [1.816, 2.12, 21.146], [3.254, 2.121, 22.675], [10.074, 0.49, 17.258], [1.653, 8.265, 13.305], [6.292, 2.892, 16.647], [2.336, 4.302, 16.43], [5.69, 9.117, 22.617], [9.653, 3.865, 22.247], [5.696, 2.117, 22.623], [5.698, 5.621, 22.623], [8.501, 9.117, 22.682], [2.93, 3.87, 20.86], [6.795, 5.515, 19.071], [6.05, 2.606, 14.619], [10.902, 3.866, 20.661], [3.665, 2.792, 16.738], [7.502, 9.761, 14.385], [10.874, 9.663, 16.994], [6.428, 8.099, 14.857], [4.9, 8.033, 14.448], [10.51, 2.1, 15.038], [7.333, 9.026, 12.55], [4.559, 4.128, 15.288], [10.825, 8.336, 17.813], [10.628, 5.13, 14.189], [4.376, 4.41, 17.892], [3.947, 5.656, 16.174], [2.778, 9.269, 12.97], [8.051, 2.617, 14.234], [4.255, 1.61, 15.225], [2.212, 6.819, 12.95], [9.667, 3.627, 11.758], [7.564, 10.21, 16.314], [9.155, 0.143, 13.992], [6.005, 6.072, 16.542]]}, "run_times": ["melt and quench of 2 cells with the learned potential PET-MAD, 64 runs (163 atoms): 3,108 to 7,064 s each on 4 vCPUs (AMD EPYC).", "r²SCAN relaxation, 128 runs (163 atoms): 104 to 1,560 s each on 16 vCPUs (AMD EPYC, Intel Xeon).", "HSE06 single point, 4 runs (163 atoms): 369 to 661 s each on 16 vCPUs (AMD EPYC, Intel Xeon)."]}